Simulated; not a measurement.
{"formula": "C7H14N2O4", "space_group": "P-1", "property": "self-trapping of a carrier as a small polaron", "of": {"carrier": "hole"}, "method": {"name": "r²SCAN+rVV10 supercell at one k-point, searched from several distortions in PBEsol, with the carrier's self-interaction avoided by taking its energy from an orbital of the distorted, neutral cell and its forces from a run with a twentieth of it, and corrected for the cell's size", "program": "VASP 6.6.1, with our DFT code for the permittivities, and pydefect 0.10.1 for the correction", "known_error": "In 34 cases in oxides and halides, of which only three were free holes, it agreed with measurement on whether a carrier traps itself."}, "notes": ["The supercell has 108 atoms, and its images lie 9.1 Å apart. In that cell, at one mean-value k-point, away from Γ, VASP relaxed five starting distortions with PBEsol, and then with r²SCAN+rVV10 the lowest that stayed localised. In r²SCAN+rVV10, at that k-point, the undistorted cell's highest filled orbital is 93% on O and 5% on C, counting only what lies within spheres about the atoms. The hole's level is the energy of the highest filled orbital of the distorted, neutral cell.", "The remaining notes are on the crystal's structure and ground state.", "In a crystal of molecules, the gap in r²SCAN+rVV10 was typically 35 to 45% narrower than by G₀W₀ in our tests."], "values": {"trapping_energy_eV": null}, "structure": {"cell": {"a": 7.296, "b": 8.163, "c": 8.73, "alpha": 114.78, "beta": 105.09, "gamma": 94.34}, "sites": [["C", "2i", 0.0194, 0.2191, 0.3693], ["C", "2i", 0.0244, 0.7358, 0.3763], ["C", "2i", 0.168, 0.3558, 0.5041], ["C", "2i", 0.2569, 0.5164, 0.8401], ["C", "2i", 0.2785, 0.9764, 0.6462], ["C", "2i", 0.3651, 0.9516, 0.1885], ["C", "2i", 0.445, 0.9065, 0.7283], ["H", "2i", 0.0123, 0.8444, 0.7731], ["H", "2i", -0.0129, 0.1834, 0.9736], ["H", "2i", 0.0869, 0.7498, 0.2817], ["H", "2i", 0.1889, 0.1438, 0.0283], ["H", "2i", 0.2081, 0.6462, 0.8744], ["H", "2i", 0.2419, 0.4636, 0.9327], ["H", "2i", 0.2506, 0.0957, 0.7493], ["H", "2i", 0.2914, 0.4354, 0.5019], ["H", "2i", 0.2686, 0.4353, 0.2022], ["H", "2i", 0.3122, 0.014, 0.5493], ["H", "2i", 0.3724, 0.6403, 0.2871], ["H", "2i", 0.4067, 0.5362, 0.8415], ["H", "2i", 0.4152, 0.8735, 0.8296], ["H", "2i", 0.4642, 0.78, 0.6253], ["O", "2i", 0.1249, 0.2353, 0.0017], ["O", "2i", 0.2347, 0.958, 0.0638], ["O", "2i", 0.3452, 0.8377, 0.2471], ["O", "2i", 0.3681, 0.5323, 0.3082], ["N", "2i", 0.0981, 0.8359, 0.5528], ["N", "2i", 0.1375, 0.3806, 0.6609]], "relaxed_in": "r²SCAN+rVV10", "starting_structure": "a measured one from the Crystallography Open Database"}, "ground_state": {"method": "r²SCAN+rVV10", "program": "our DFT code", "energy_above_hull_meV_per_atom": 138, "magnetic_order": "none"}, "notes_on_the_results": {"notes": ["Self-trapping energy: not settled, since the crystal didn't settle again without the hole.", "In the lowest state whose relaxation finished in r²SCAN+rVV10, the hole gains 1.76 eV over a free one at the valence-band top, and its level lies 4.26 eV above that edge. That energy includes anything that the crystal would gain by the same distortion without the hole. These numbers, and the structure below, are only for information and may be wrong.", "24% of its orbital is on one N, with 24% on another N and 35% in all on two C nearby. The first N's 3 bonds to C, of 1.34 to 1.46 Å, change by between −0.04 and +0.12 Å. A bond forms between one C and one O, which close from 3.16 to 1.40 Å. A bond forms between one H and one O, which close from 1.69 to 1.24 Å. A bond breaks between one H and one O, which part from 0.98 to 1.69 Å.", "These energies already include pydefect's correction for the cell's small size, mostly for the ions' polarisation beyond it. It lowers the hole's energy by 0.42 eV and deepens its level by 0.70 eV, but those parts depend on the supercell. The correction uses a high-frequency permittivity of 2.2 to 2.7 by axis, and a static permittivity of 3.4 to 4.1 by axis. The distortion reaches right across the cell, whose far atoms move by 0.14 Å, so a larger cell might change the energy by more than usual.", "The remaining notes are on the crystal's structure and ground state.", "Its volume ends 6% smaller than in the measured structure from which it began. The calculation leaves out thermal and zero-point expansion."]}, "run_times": {"this_property": ["Our DFT code, r²SCAN single point, 2 runs (54 atoms): 8 s (36 k-points) and 15 s (96 k-points) on 16 vCPUs (AMD EPYC).", "Our DFT code, r²SCAN single point with band energies, 2 runs (54 atoms, 36 k-points): 21 s (bands at 118 k-points) and 36 s (bands at 45 k-points) on 16 vCPUs.", "Our DFT code, r²SCAN DFPT Γ-point phonons, permittivity and Born charges with their ground state (54 atoms, 36 k-points, further k-points of its own for the field's response): 83 s on 16 vCPUs (AMD EPYC).", "pydefect, finite-size charge corrections, 7 runs: 3 to 10 s each on 4 vCPUs (AMD EPYC), summing to 34 s."]}}